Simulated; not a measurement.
{"formula": "InGa3P4", "space_group": "P-43m", "property": "thermal expansion", "method": {"name": "the quasi-harmonic approximation to first order (Grüneisen's relation), by finite displacements in r²SCAN", "program": "The DFT code for the forces and stresses, with our own scripts for the phonons and their sums", "known_error": "In our test of r²SCAN on 31 insulators without moments, mostly simple and all bonded in three dimensions, the mean coefficient near 300 K was typically 9% from the measured one, and nine in ten were within 20%."}, "notes": ["The phonons are frozen waves at 5 special wavevectors, in supercells of up to 32 atoms, with the crystal pulled and pushed by up to 0.8%.", "The modes and the stiffness are kept as at 0 K, so above 300 K a real crystal's coefficient usually rises further than these do.", "The full quasi-harmonic approximation, which lets the crystal soften as it swells and here, as a simplification, takes each frequency as a straight line in the strain, tends to overshoot in insulators.", "The listed modes are at the volume of 0 K, and their Grüneisen parameters are for pressure from all sides. A single mode's is less sure than a group's, above all at a low frequency.", "Left out are defects, melting and other changes of phase, and any anharmonicity beyond the modes' shift with strain.", "A mean coefficient is over the directions, and at one temperature unless a range is named. The bulk moduli are Reuss's bound. Those at 0 and 300 K are the static lattice's at those temperatures' volumes, so they have only the softening that comes from swelling. The modes are grouped by frequency, and their Grüneisen parameters are weighted by heat capacity. Those, the thermal pressures and any compliances are at the volume of 0 K with zero-point motion, and the mean coefficient is the thermal pressure over three times the modulus there.", "Wavevectors q are in the reciprocal axes of the conventional cell.", "The remaining notes are on the crystal's structure and ground state.", "The gap in r²SCAN is typically 20 to 30% too narrow, by our tests."], "values": {"mean_linear_expansion_at_300_K_1e-6_per_K": 5.4, "mean_linear_expansion_by_temperature_1e-6_per_K": {"100 K": 1.6, "200 K": 4.3, "300 K": 5.4, "400 K": 5.9, "500 K": 6.1, "700 K": 6.3, "1000 K": 6.4, "1300 K": 6.5}, "mean_linear_expansion_from_300_to_1000_K_1e-6_per_K": 6.2, "fully_quasi_harmonic_expansion_at_300_K_1e-6_per_K": 5.5, "mean_gruneisen_parameter_at_300_K": 0.77, "mean_frequency_by_third_of_the_modes_cm-1": {"lowest": 96, "middle": 258, "highest": 356}, "gruneisen_parameter_by_third_of_the_modes": {"lowest": 0.0, "middle": 1.2, "highest": 1.3}, "part_of_mean_expansion_by_third_of_the_modes_1e-6_per_K": {"lowest": -0.1, "middle": 2.7, "highest": 2.7}, "thermal_pressure_at_300_K_MPa_per_K": 1.3, "zero_point_swelling_percent_of_volume": 0.45, "volume_at_300_K_Å3_per_atom": 21.71, "density_at_300_K_g_per_cm3": 4.28, "static_bulk_modulus_GPa": 82, "bulk_modulus_at_0_K_GPa": 80, "bulk_modulus_at_300_K_GPa": 80, "heat_capacity_at_constant_pressure_at_300_K_J_per_K_mol_atoms": 22.1, "specific_heat_at_300_K_J_per_g_K": 0.394, "calculated_wavevectors": [{"at": "q = (1/4, 0, 0)", "percent_of_zone": 12.5, "modes_as_cm-1_and_gruneisen_parameter": [[51, 0.2], [51, 0.2], [78, 1.1], [92, -0.5], [92, -0.5], [99, -0.1], [114, -0.1], [118, -0.2], [118, -0.2], [210, 1.06], [218, 1.05], [218, 1.05], [321, 1.44], [331, 1.26], [334, 1.53], [334, 1.53], [338, 1.33], [338, 1.33], [349, 1.4], [349, 1.4], [359, 1.21], [360, 1.39], [375, 1.06], [377, 1.18]]}, {"at": "q = (1/4, 1/4, 0)", "percent_of_zone": 25.0, "modes_as_cm-1_and_gruneisen_parameter": [[54, -0.2], [72, 0.3], [93, -0.5], [96, 0.2], [102, 0.0], [109, -0.2], [116, 0.8], [119, -0.1], [132, 0.3], [196, 1.06], [204, 1.08], [211, 1.08], [323, 1.41], [328, 1.44], [333, 1.52], [333, 1.28], [338, 1.27], [339, 1.37], [342, 1.5], [346, 1.32], [366, 1.35], [367, 1.31], [374, 1.1], [378, 1.18]]}, {"at": "q = (1/2, 1/4, 0)", "percent_of_zone": 25.0, "modes_as_cm-1_and_gruneisen_parameter": [[79, 0.0], [82, -0.1], [95, 0.3], [100, 0.1], [103, 0.1], [109, 0.0], [129, 0.2], [135, 0.3], [157, 1.0], [164, 1.1], [194, 1.12], [197, 1.13], [320, 1.41], [326, 1.25], [332, 1.48], [334, 1.5], [335, 1.41], [339, 1.32], [343, 1.29], [345, 1.43], [369, 1.31], [369, 1.21], [373, 1.23], [381, 1.19]]}, {"at": "q = (1/2, 1/4, 1/4)", "percent_of_zone": 25.0, "modes_as_cm-1_and_gruneisen_parameter": [[72, -0.6], [82, -0.1], [85, -0.4], [91, 0.2], [100, 0.0], [101, -0.3], [114, 0.2], [127, 0.3], [177, 0.97], [180, 0.98], [192, 1.02], [204, 1.09], [324, 1.42], [330, 1.27], [332, 1.45], [334, 1.51], [339, 1.39], [339, 1.43], [341, 1.31], [342, 1.36], [366, 1.23], [368, 1.21], [369, 1.36], [378, 1.17]]}, {"at": "q = (1/2, 1/2, 1/4)", "percent_of_zone": 12.5, "modes_as_cm-1_and_gruneisen_parameter": [[74, -0.6], [74, -0.6], [87, -0.7], [87, 0.1], [88, -0.6], [102, 0.0], [102, 0.0], [104, 0.1], [194, 0.93], [194, 0.9], [194, 0.9], [209, 1.1], [332, 1.41], [332, 1.51], [332, 1.44], [332, 1.44], [336, 1.32], [338, 1.28], [338, 1.28], [342, 1.55], [364, 1.26], [364, 1.26], [368, 1.32], [374, 1.13]]}]}, "structure": {"cell": {"a": 5.566}, "sites": [["In", "1a", 0, 0, 0], ["Ga", "3c", 0, 0.5, 0.5], ["P", "4e", 0.2602, 0.2602, 0.2602]], "relaxed_in": "r²SCAN", "starting_structure": "an ordered model of a disordered alloy, made by putting other elements into a structure from the Materials Project or the Crystallography Open Database and relaxing it with the learned potential PET-OMat"}, "ground_state": {"method": "r²SCAN", "program": "dft", "energy_above_hull_meV_per_atom": 25, "magnetic_order": "none"}, "notes_on_the_results": {"notes": ["As a check, a set that samples the zone more coarsely (2 special wavevectors, in supercells of up to 32 atoms) gives a mean coefficient of 5.4 × 10⁻⁶/K and a mean Grüneisen parameter of 0.77. Both sets were chosen by the learned potentials PET-OMAD and PET-MAD, which give 4.4 and 5.8 × 10⁻⁶/K for the mean coefficient, on structures that the potentials relaxed and DFT didn't.", "In the coarser set of wavevectors, the Grüneisen parameters of the groups of modes differ by up to 0.02, and their mean frequencies by up to 1%.", "Modes with a negative Grüneisen parameter cancel 6% of what the rest adds to the mean coefficient. In the coarser set that share is 6%.", "In DFT the crystal has no imaginary mode at the wavevectors that were calculated for these numbers, near the volume that zero-point motion gives it. It is stable throughout the zone in the learned potentials PET-OMAD, PET-MAD and PET-OMat, on structures that the potentials relaxed and DFT didn't.", "A separate calculation of its harmonic spectrum, by frozen waves, found no imaginary mode at its own wavevectors."]}, "run_times": {"this_property": ["The learned potential PET-OMAD, relaxation, and quasi-harmonic phonons in supercells (8-atom unit cell): 65 s on 4 vCPUs (AMD EPYC).", "The learned potential PET-MAD, relaxation, and quasi-harmonic phonons in supercells (8-atom unit cell): 87 s on 4 vCPUs (AMD EPYC).", "The learned potential PET-OMat, relaxation, and quasi-harmonic phonons in supercells (8-atom unit cell): 47 s on 4 vCPUs (AMD EPYC).", "r²SCAN single point, 8 runs (8 atoms, 128 k-points): 6 to 8 s each on 4 vCPUs (AMD EPYC), summing to 58 s.", "r²SCAN single point, 56 runs (32 atoms): from 15 s (32 k-points) to 40 s (36 k-points) on 16 vCPUs (AMD EPYC), summing to 24 min.", "Together these used 6.8 vCPU-hours."]}}